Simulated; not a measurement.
{"formula": "La2SnS5", "space_group": "Pbam", "property": "dielectric response", "method": {"name": "r²SCAN perturbation theory, at 0 K", "program": "dft", "known_error": "In our tests against measurements, in r²SCAN, electronic permittivities of main-group and closed-shell compounds were typically 4% too high (65 crystals), and static ones from 20 to 40 were 16% off (20, mostly measured at room temperature)."}, "notes": ["The indices and the reflectance, at normal incidence, hold well below the gap and above the vibrations, and the polarisability is by Clausius and Mossotti's relation. A single permittivity is a mean over directions, and the single index and the reflectance follow from the mean electronic permittivity. The principal indices are listed lowest first, and the birefringence is their spread.", "Tensors have x along a and y in the plane of a and b, and a Born tensor is that of the atom at its site's listed position, with a row for each direction of the field. An element's sites are numbered in the structure's order.", "The listed frequencies are harmonic, at Γ and transverse, with each degenerate set given once. Stability away from Γ wasn't calculated.", "The values leave out spin–orbit coupling."], "caution": "Some of these results are doubtful; see the notes after them.", "values": {"static_permittivity": 24.5, "electronic_permittivity": 9.84, "ionic_permittivity": 14.7, "refractive_index": 3.14, "principal_refractive_indices": [3.007, 3.174, 3.224], "birefringence": 0.218, "reflectance_below_the_gap": 0.267, "electronic_polarisability_Å3_per_formula_unit": 32.5, "static_permittivity_tensor": [[27.4, 0, 0], [0, 23.1, 0], [0, 0, 23.1]], "electronic_permittivity_tensor": [[10.4, 0, 0], [0, 9.04, 0], [0, 0, 10.1]], "born_charges_e": [{"site": "La", "mean": 4.41, "tensor": [[4.19, -0.04, 0], [0.04, 4.6, 0], [0, 0, 4.43]]}, {"site": "Sn", "mean": 4.55, "tensor": [[4.08, -0.28, 0], [-0.26, 4.1, 0], [0, 0, 5.48]]}, {"site": "S1", "mean": -3.2, "tensor": [[-2.09, 0.16, 0], [0.57, -3.55, 0], [0, 0, -3.96]]}, {"site": "S2", "mean": -2.38, "tensor": [[-2.19, -0.6, 0], [-0.2, -2.46, 0], [0, 0, -2.49]]}, {"site": "S3", "mean": -2.7, "tensor": [[-2.99, 0.1, 0], [-0.27, -2.42, 0], [0, 0, -2.7]]}], "infrared_active_frequencies_cm-1": [59, 69, 79, 90, 93, 111, 115, 149, 156, 187, 187, 187, 207, 219, 226, 245, 254, 272, 281, 286, 304, 325], "permittivity_that_each_adds": [0.2, 0.01, 0.13, 2.53, 0.55, 1.45, 0.24, 1.32, 0.02, 3.22, 0.03, 0.84, 1.35, 0.74, 0.8, 0.6, 0.28, 0.0, 0.18, 0.11, 0.07, 0.0], "other_optical_frequencies_cm-1": [49, 67, 81, 86, 103, 120, 135, 136, 155, 158, 190, 193, 197, 222, 223, 226, 228, 247, 261, 282, 283, 297, 303], "highest_polar_longitudinal_frequency_cm-1": 326}, "structure": {"cell": {"a": 7.978, "b": 11.352, "c": 4.024}, "sites": [["La", "4g", 0.0742, 0.3312, 0], ["Sn", "2b", 0, 0, 0.5], ["S", "2d", 0, 0.5, 0.5], ["S", "4g", 0.1867, 0.0697, 0], ["S", "4h", 0.1431, 0.7987, 0.5]], "relaxed_in": "r²SCAN", "starting_structure": "a calculated one from the Materials Project"}, "ground_state": {"method": "r²SCAN", "program": "dft", "energy_above_hull_meV_per_atom": 0, "magnetic_order": "none"}, "notes_on_the_results": {"notes": ["The k-mesh may be coarse for the vibrations. It wasn't refined further, since a small error in their forces would change the static permittivity by under 4%.", "The least direct gap is only 0.31 eV in r²SCAN, whose gaps are usually too narrow, so the electronic permittivity and the figures that follow from it may be too large. In our tests r²SCAN's ε∞ was 7% above measurement in GaAs, but 29% in Cu₂O, whose band edge has d states.", "Of the 14.7 that the ions add to the mean permittivity, 3.22 comes from the vibration at 187 cm⁻¹ (kinetic energy 78% S and 15% La), 2.53 from that at 90 cm⁻¹ (43% La, 30% Sn and 27% S) and 1.45 from that at 111 cm⁻¹ (63% La and 33% S). The lowest vibration that adds 0.1 or more is at 59 cm⁻¹ (56% La, 26% Sn and 19% S), and adds 0.20. The polar vibrations' mean frequency, weighted by what each adds and taken over inverse squares, is 131 cm⁻¹.", "The lowest optical vibration's kinetic energy is 87% La and 13% S, and the highest one's 84% S and 12% Sn.", "With so narrow a gap the electronic permittivity can be far off.", "The structure's symmetry forbids piezoelectricity.", "The remaining notes are on the crystal's structure and ground state.", "In r²SCAN, a gap as narrow as this crystal's is often half the real one, or less."]}, "run_times": {"this_property": ["r²SCAN DFPT Γ-point phonons, permittivity and Born charges with their ground state (16 atoms, 120 k-points, further k-points of its own for the field's response): 2.0 min on 16 vCPUs (AMD EPYC)."]}}